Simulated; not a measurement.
{"formula": "CaLa2Te4", "space_group": "I-42d", "property": "spin–orbit splittings at the band edges", "method": {"name": "r²SCAN with spin–orbit coupling", "program": "dft", "known_error": "In our tests on 11 semiconductors with no atom heavier than tellurium, r²SCAN's split-off energies were typically 5% under the measured ones (in Carrier and Wei, arXiv:cond-mat/0403409), while its gaps are usually too narrow, and its spin splittings have had only one test against measurement (Sakano et al., arXiv:1205.3005)."}, "notes": ["The bands, and so the gap, were made self-consistent with spin–orbit coupling, with no atom moved.", "Coordinates of k are in the reciprocal axes of the conventional cell.", "The remaining notes are on the crystal's structure and ground state.", "The gap in r²SCAN+rVV10 is typically 20 to 30% too narrow, by our tests.", "With spin–orbit coupling a gap in r²SCAN+rVV10 is usually too narrow, so it needn't be nearer the real one than the gap without."], "values": {"r²SCAN_gap_without_the_coupling_eV": 1.57, "r²SCAN_gap_with_the_coupling_eV": 1.31, "valence_top_at": "near k = (0, 0, 0.17)", "conduction_bottom_at": "Γ", "valence_spin_splitting_meV": 0, "conduction_spin_splitting_meV": 0, "conduction_spin_splitting_coefficient_α_eV_Å": 0.07}, "structure": {"cell": {"a": 9.598, "c": 9.735}, "sites": [["Ca", "4a", 0, 0, 0], ["La", "8d", 0.3739, 0.25, 0.125], ["Te", "16e", 0.0738, 0.1798, 0.3021]], "relaxed_in": "r²SCAN+rVV10", "starting_structure": "a calculated one from the Materials Project"}, "ground_state": {"method": "r²SCAN+rVV10", "program": "dft", "energy_above_hull_meV_per_atom": 19, "magnetic_order": "none"}, "notes_on_the_results": {"notes": ["Without the coupling, neither edge is a threefold level that lies clear of the other bands, so no split-off energy is given.", "Spins at the valence edge: the band's two branches lie within 1 meV of each other. The edge lies 0.108 Å⁻¹ from Γ, where time reversal makes them meet, and 2.8 meV higher than the band there. That is more than the splitting, so the edge has been moved by something else, and no linear coefficient describes it.", "Spins at the conduction edge: the band's two branches lie within 1 meV of each other. Near Γ they part by 2αk, with a linear coefficient α of 0.07 eV Å across [0 0 1] and next to nothing along it. The spins turn the opposite way to k as k goes round the point, in Dresselhaus's pattern. Their component along any one axis makes up at most 50% of their squared length, with each direction of k weighted by its splitting squared. Rashba's pattern makes up 0% of the spins' squared length, with the same weights."]}, "run_times": {"this_property": ["r²SCAN single point, 2 runs (14 atoms): 15 s (3×3×3 k-mesh) and 33 s (5×5×5 k-mesh) on 4 vCPUs (AMD EPYC).", "r²SCAN single point with band energies (14 atoms, 3×3×3 k-mesh, bands at 37 k-points): 16 s on 16 vCPUs (AMD EPYC).", "r²SCAN single point with band energies, 4 runs (14 atoms, 3×3×3 k-mesh): from 25 s (bands at 10 k-points) to 29 s (bands at 13 k-points) on 4 vCPUs (AMD EPYC), summing to 1.8 min.", "r²SCAN+SOC single point with band energies (14 atoms, 3×3×3 k-mesh, with a search for the band edges over many further k-points): 88 s on 16 vCPUs (AMD EPYC).", "Together these used 38 vCPU-minutes."]}}